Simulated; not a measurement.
{"property": "hyperfine couplings of a paramagnetic defect, as ESR and ENDOR would see them", "host": "zinc-blende GaAs", "formula": "GaAs", "defect": "Ga on a site of As next to N on a site of As", "symbol": "Ga_As–N_As", "charge": -1, "spin_S": "1/2", "method": "Every coupling is calculated by DFT, and not measured, in the plane-wave PAW program VASP 6.6.1 (a patched build), with the tensors as in Szász, Hornos, Marsman and Gali (Phys. Rev. B 88, 075202). Each is under its method's name: the screened hybrid HSE06; DD-PBE0, an unscreened hybrid with a share of 1/ε∞ = 0.086 of exact exchange (with ε∞ from r²SCAN in our DFT code); the meta-GGA r²SCAN; or the GGA PBEsol. With less exact exchange a trapped carrier tends to spread further. The cell has 216 sites, on r²SCAN's lattice from our DFT code, with one mean-value k-point, a cutoff of 400 eV and the PAW files As_GW, Ga_GW and N. The starting structure and the spin came from an earlier search over sites, shapes and spins, in r²SCAN and HSE06 in our DFT code. HSE06 relaxed it at that spin, aiming at forces under 0.05 eV/Å. Each method was then made self-consistent at that one structure and spin, from HSE06's orbitals. To show the one k-point's error, which is probably smaller in the hybrids, PBEsol was also run on a 2×2×2 Monkhorst–Pack mesh. The contact term includes VASP's perturbative term for the core's polarisation at N, which VASP finds with a GGA's potential in every method. It leaves out the frozen core's polarisation at As and Ga. No quadrupole coupling is given for Ga, as the field gradient there depends too much on the PAW file or on spin–orbit coupling. The calculation is scalar-relativistic, with no spin–orbit coupling, and so has no g shift and no orbital term. It has no vibrations either. Nuclear spins, moments and abundances are from EasySpin's table, after Stone (IAEA INDC(NDS)-0658 and 0650).", "lab_check": "For nuclei other than transition-metal guests' own, the method passed its check against 73 measured couplings of 45 centres: HSE06's median error in a coupling's size was 7%, with 65 within 30%. DD-PBE0's was 7%, r²SCAN's 10% and PBEsol's 19%. HSE06's median error in 16 measured quadrupole couplings' sizes was 8%, and 58 of 71 centres had the point group of their source's model. Signs weren't checked, and many of the measured values were read from abstracts or from others' tables. Another 8 measured centres have no finished calculation.", "known_error": "In tests in HSE06 on a few centres, the largest coupling of the atom with the most spin changed by up to 7% in a cell twice as large (5 centres, in SiC, AlN, Si₃N₄ and HfO₂), by up to 3% with a higher cutoff and finer grids (9 centres), and by under 1% when relaxed further (10). In the first two of those tests, weaker couplings changed by up to 11% and 6%. All of those were at the Γ point. For five more centres in smaller cells of InGaZnO₄, In₂O₃ and ZnO, three of them at a mean-value point, the higher cutoff and finer grids changed none by over 4%. In narrower gaps the spin reaches further, and the errors are larger: for Se⁺ in Si, in PBEsol, 512 sites on a mesh changed the nearest Si's coupling by about 20%, and a weaker one by over a factor of two. Each PAW file was tested on a few small radicals or free ions, against all-electron X2C in PySCF in the same functional, with the coupling's operator by our own code. Each isotope below has VASP's error in a for the worst test with s-like spin, and for the worst with pure p or d spin, whose a comes from polarisation alone, where there was such a test. Those errors are percentages of the all-electron HSE06 value, and a positive one lies on the side away from zero. With p or d spin, much of r²SCAN's and PBEsol's difference from HSE06 in a is this error in the core's treatment, so b and the atoms' spins compare the functionals more fairly. The field gradients weren't tested in that way. Quadrupole couplings of B, Zn, Ga, Ge and In may be somewhat off. Searching 61 defects again, with three times the random moves, found a lower state at 7 of their 183 stable charges (4%).", "definitions": "Couplings are for H = S·A·I, with the state's whole spin S, and include the sign of the isotope's magnetic moment. The isotropic part a is the contact term. The axial part b is half of the dipolar principal value of largest size, so an axial tensor has a + 2b along its axis and a − b across it. At g = 2, 28.0 MHz splits a line by 1 mT. Vzz is the electric field gradient's principal value of largest size, and η is |Vxx − Vyy|/|Vzz|. In the methods other than HSE06, b and Vzz are from the principal values whose axes lie nearest to HSE06's. An atom's spin is the net spin, in electrons, of all the space that is nearer to it than to any other atom, so a vacancy's is shared among its neighbours. The parts by angular momentum are those within its PAW sphere, which misses much of a diffuse orbital and can take in some of a neighbour's. Places are in Å from the defect's middle. They and the axes are in the Cartesian frame of the primitive cell below. A small v is a vacancy.", "structure_in_HSE06": {"in_words": "One Ga lies on a 4-fold site of As, with 4 Ga at 2.38 to 2.50 Å. One N lies on a 4-fold site of As, with 4 Ga at 2.03 to 2.07 Å. Those two atoms are 3.96 Å apart.", "atoms_as_element_x_y_z_spin": ["Ga 1.42 0.02 -1.38 0.24", "N -1.42 -0.02 1.38 0.00", "Ga -2.57 1.20 2.54 0.00", "Ga -2.57 -1.19 0.14 0.00", "Ga -0.16 -1.20 2.52 0.00", "Ga -0.20 1.06 0.10 0.03", "Ga 2.89 -1.35 -0.11 0.01", "Ga 2.79 1.35 -2.91 0.07", "Ga 0.04 -1.33 -2.97 0.19"]}, "spin_on_all_atoms_by_element": {"HSE06": {"As": 0.37, "Ga": 0.63, "N": 0.0}, "DD-PBE0": {"As": 0.4, "Ga": 0.6, "N": 0.0}, "r²SCAN": {"As": 0.4, "Ga": 0.6, "N": 0.0}, "PBEsol": {"As": 0.44, "Ga": 0.56, "N": 0.0}, "PBEsol on the mesh": {"As": 0.43, "Ga": 0.57, "N": 0.0}}, "isotopes": {"⁶⁹Ga": {"I": "3/2", "γ/2π_MHz/T": 10.248, "Q_barn": 0.171, "natural_abundance_percent": 60.108, "tests_on_radicals": {"with s-like spin": {"all_electron_a_in_HSE06_MHz": 1783, "VASP's_error_percent": {"HSE06": 1, "r²SCAN": -4, "PBEsol": 1}}, "with pure p spin": {"all_electron_a_in_HSE06_MHz": -310, "VASP's_error_percent": {"HSE06": 6, "r²SCAN": 39, "PBEsol": 2}}, "VASP's_error_in_b_in_HSE06_percent": 3}}, "¹⁴N": {"I": "1", "γ/2π_MHz/T": 3.078, "Q_barn": 0.02044, "natural_abundance_percent": 99.632, "tests_on_radicals": {"with s-like spin": {"all_electron_a_in_HSE06_MHz": 127, "VASP's_error_percent": {"HSE06": 2, "r²SCAN": 13, "PBEsol": 5}}, "with pure p spin": {"all_electron_a_in_HSE06_MHz": 26.2, "VASP's_error_percent": {"HSE06": 6, "r²SCAN": 67, "PBEsol": 22}}, "VASP's_error_in_b_in_HSE06_percent": 3}}, "⁷⁵As": {"I": "3/2", "γ/2π_MHz/T": 7.315, "Q_barn": 0.314, "natural_abundance_percent": 100.0, "tests_on_radicals": {"with s-like spin": {"all_electron_a_in_HSE06_MHz": 1127, "VASP's_error_percent": {"HSE06": 2, "r²SCAN": -3, "PBEsol": 3}}, "with pure p spin": {"all_electron_a_in_HSE06_MHz": -25.0, "VASP's_error_percent": {"HSE06": 43, "r²SCAN": 218, "PBEsol": -30}}, "VASP's_error_in_b_in_HSE06_percent": 1}}}, "about_the_shells": "No symmetry was imposed on the runs. The approximate point group has those of the crystal's operations that keep the nearby atoms within 0.07 Å (0.2 Å in a flexible network, if its bonds match), and the main spins and their couplings within 15%, in HSE06 or on a mesh if one was run. Spins and tensors are averaged over it, since the supercell and its k-point often have less symmetry than the defect. Where they split like nuclei by more than that, the group found is too low. A shell is the nuclei of one element that lie about as far from the defect's middle and whose principal values match within about 5% of the largest, by symmetry or by chance. Its values are their mean, and its place, neighbours and axis are those of one of them. Only the defect's own atoms, those with the most spin and the most strongly coupled are given, and none that lies nearly as close to the defect's image in the next cell. The values are for one frozen structure, whose spin can be gathered on fewer atoms than ESR finds. A real centre that hops or tunnels between like distortions shows their average, and one on another of the host's sites may differ.", "approximate_point_group": "C1", "shells": [{"nucleus": "⁶⁹Ga", "count": 1, "role": "the defect's own and the one with the most spin in HSE06", "place_Å": "1.42 0.02 -1.38", "neighbours": "4 Ga at 2.38 to 2.50 Å", "spin_on_each_atom": {"HSE06": 0.242, "DD-PBE0": 0.22, "r²SCAN": 0.228, "PBEsol": 0.196, "PBEsol on the mesh": 0.197}, "spin_in_its_sphere_in_HSE06": {"p": 0.203, "d": 0.015}, "isotropic_a_MHz": {"DD-PBE0": -40.9, "PBEsol": -7.44, "PBEsol on the mesh": -8.5}, "axial_b_MHz": {"HSE06": 79.0, "DD-PBE0": 71.6, "r²SCAN": 78.2, "PBEsol": 62.8, "PBEsol on the mesh": 58.8}, "principal_values_in_HSE06_MHz": [-143, -141, 95.0], "axis_of_b_in_HSE06": "0.31 0.89 0.33"}, {"nucleus": "¹⁴N", "count": 1, "role": "the defect's own", "place_Å": "-1.42 -0.02 1.38", "from_the_nearest_atom_with_the_most_spin_Å": 3.96, "neighbours": "4 Ga at 2.03 to 2.07 Å", "spin_on_each_atom": {"HSE06": -0.002, "DD-PBE0": -0.001, "r²SCAN": -0.001, "PBEsol": 0.0, "PBEsol on the mesh": 0.001}, "spin_in_its_sphere_in_HSE06": {"p": -0.001}, "isotropic_a_MHz": {"HSE06": -1.11, "DD-PBE0": -0.68, "r²SCAN": -0.81, "PBEsol": -0.36, "PBEsol on the mesh": -0.55}, "core's_part_of_a_in_HSE06_MHz": 0.06, "axial_b_MHz": {"HSE06": -0.15, "DD-PBE0": -0.14, "r²SCAN": -0.14, "PBEsol": -0.12, "PBEsol on the mesh": -0.11}, "principal_values_in_HSE06_MHz": [-1.41, -1.11, -0.82], "quadrupole_coupling_eQVzz/h_MHz": {"HSE06": -0.58, "DD-PBE0": -0.57, "r²SCAN": -0.57, "PBEsol": -0.56, "PBEsol on the mesh": -0.47}, "η_in_HSE06": 0.34}, {"nucleus": "⁶⁹Ga", "count": 1, "place_Å": "0.04 -1.33 -2.97", "from_the_nearest_atom_with_the_most_spin_Å": 2.5, "neighbours": "3 As at 2.44 to 2.48 Å and 1 Ga at 2.50 Å", "spin_on_each_atom": {"HSE06": 0.189, "DD-PBE0": 0.165, "r²SCAN": 0.174, "PBEsol": 0.146, "PBEsol on the mesh": 0.126}, "spin_in_its_sphere_in_HSE06": {"s": 0.033, "p": 0.137, "d": 0.01}, "isotropic_a_MHz": {"HSE06": 475, "DD-PBE0": 410, "r²SCAN": 411, "PBEsol": 377, "PBEsol on the mesh": 323}, "axial_b_MHz": {"HSE06": 58.1, "DD-PBE0": 50.0, "r²SCAN": 55.7, "PBEsol": 43.0, "PBEsol on the mesh": 36.3}, "principal_values_in_HSE06_MHz": [591, 419, 416], "axis_of_b_in_HSE06": "0.60 0.56 0.57"}, {"nucleus": "⁶⁹Ga", "count": 1, "place_Å": "2.79 1.35 -2.91", "from_the_nearest_atom_with_the_most_spin_Å": 2.45, "neighbours": "1 Ga at 2.45 Å and 3 As at 2.47 to 2.50 Å", "spin_on_each_atom": {"HSE06": 0.069, "DD-PBE0": 0.063, "r²SCAN": 0.064, "PBEsol": 0.057, "PBEsol on the mesh": 0.061}, "spin_in_its_sphere_in_HSE06": {"s": 0.016, "p": 0.044, "d": 0.006}, "isotropic_a_MHz": {"HSE06": 239, "DD-PBE0": 213, "r²SCAN": 216, "PBEsol": 193, "PBEsol on the mesh": 207}, "axial_b_MHz": {"HSE06": 20.0, "DD-PBE0": 17.4, "r²SCAN": 19.2, "PBEsol": 14.7, "PBEsol on the mesh": 16.0}, "principal_values_in_HSE06_MHz": [279, 222, 217], "axis_of_b_in_HSE06": "-0.58 -0.47 0.66"}, {"nucleus": "⁶⁹Ga", "count": 1, "place_Å": "-0.20 1.06 0.10", "from_the_nearest_atom_with_the_most_spin_Å": 2.43, "neighbours": "1 N at 2.07 Å, 1 Ga at 2.43 Å and 2 As at 2.56 to 2.59 Å", "spin_on_each_atom": {"HSE06": 0.031, "DD-PBE0": 0.031, "r²SCAN": 0.03, "PBEsol": 0.029, "PBEsol on the mesh": 0.033}, "spin_in_its_sphere_in_HSE06": {"s": 0.005, "p": 0.021, "d": 0.004}, "isotropic_a_MHz": {"HSE06": 76.6, "DD-PBE0": 73.2, "r²SCAN": 81.8, "PBEsol": 68.1, "PBEsol on the mesh": 81.7}, "axial_b_MHz": {"HSE06": 11.1, "DD-PBE0": 9.84, "r²SCAN": 10.8, "PBEsol": 8.44, "PBEsol on the mesh": 9.63}, "principal_values_in_HSE06_MHz": [98.7, 67.4, 63.7], "axis_of_b_in_HSE06": "0.69 -0.45 -0.57"}, {"nucleus": "⁷⁵As", "count": 1, "place_Å": "4.28 2.81 -1.54", "from_the_nearest_atom_with_the_most_spin_Å": 4.0, "neighbours": "4 Ga at 2.45 to 2.50 Å", "spin_on_each_atom": {"HSE06": 0.051, "DD-PBE0": 0.051, "r²SCAN": 0.052, "PBEsol": 0.05, "PBEsol on the mesh": 0.043}, "spin_in_its_sphere_in_HSE06": {"s": 0.003, "p": 0.027}, "isotropic_a_MHz": {"HSE06": 58.8, "DD-PBE0": 49.8, "r²SCAN": 63.2, "PBEsol": 47.2, "PBEsol on the mesh": 47.3}, "axial_b_MHz": {"HSE06": 18.5, "DD-PBE0": 18.5, "r²SCAN": 19.2, "PBEsol": 18.2, "PBEsol on the mesh": 15.0}, "principal_values_in_HSE06_MHz": [95.7, 41.1, 39.4], "axis_of_b_in_HSE06": "0.61 0.69 0.39", "quadrupole_coupling_eQVzz/h_MHz": {"HSE06": -15.6, "DD-PBE0": -15.5, "r²SCAN": -15.7, "PBEsol": -14.9, "PBEsol on the mesh": -13.6}, "η_in_HSE06": 0.76}, {"nucleus": "⁷⁵As", "count": 1, "place_Å": "1.38 2.74 1.28", "from_the_nearest_atom_with_the_most_spin_Å": 3.81, "neighbours": "4 Ga at 2.44 to 2.59 Å", "spin_on_each_atom": {"HSE06": 0.042, "DD-PBE0": 0.042, "r²SCAN": 0.043, "PBEsol": 0.042, "PBEsol on the mesh": 0.037}, "spin_in_its_sphere_in_HSE06": {"s": 0.003, "p": 0.022, "d": 0.001}, "isotropic_a_MHz": {"HSE06": 64.7, "DD-PBE0": 56.6, "r²SCAN": 69.5, "PBEsol": 53.3, "PBEsol on the mesh": 52.2}, "axial_b_MHz": {"HSE06": 15.0, "DD-PBE0": 15.1, "r²SCAN": 15.5, "PBEsol": 14.9, "PBEsol on the mesh": 12.5}, "principal_values_in_HSE06_MHz": [94.7, 50.7, 48.9], "axis_of_b_in_HSE06": "0.39 0.70 0.60", "quadrupole_coupling_eQVzz/h_MHz": {"HSE06": -13.2, "DD-PBE0": -13.1, "r²SCAN": -13.7, "PBEsol": -12.6, "PBEsol on the mesh": -15.3}, "η_in_HSE06": 0.81}, {"nucleus": "⁷⁵As", "count": 1, "place_Å": "-1.33 -2.71 -1.43", "from_the_nearest_atom_with_the_most_spin_Å": 3.88, "neighbours": "4 Ga at 2.46 to 2.51 Å", "spin_on_each_atom": {"HSE06": 0.06, "DD-PBE0": 0.058, "r²SCAN": 0.059, "PBEsol": 0.055, "PBEsol on the mesh": 0.047}, "spin_in_its_sphere_in_HSE06": {"s": 0.003, "p": 0.03, "d": 0.001}, "isotropic_a_MHz": {"HSE06": 48.2, "DD-PBE0": 39.6, "r²SCAN": 52.8, "PBEsol": 37.6, "PBEsol on the mesh": 37.5}, "axial_b_MHz": {"HSE06": 21.3, "DD-PBE0": 20.5, "r²SCAN": 21.2, "PBEsol": 19.3, "PBEsol on the mesh": 16.1}, "principal_values_in_HSE06_MHz": [90.8, 28.1, 25.6], "axis_of_b_in_HSE06": "0.71 0.62 -0.32", "quadrupole_coupling_eQVzz/h_MHz": {"HSE06": 27.6, "DD-PBE0": 27.9, "r²SCAN": 28.2, "PBEsol": 27.6, "PBEsol on the mesh": 29.9}, "η_in_HSE06": 0.18}], "agreement_between_methods": {"about": "Each is against HSE06. The overlap is 1 − Σ|s − s′|/Σ(|s| + |s′|) over all atoms, and is 1 where their spins are the same. The counts and the mean are over the shells above that have a principal value of 5 MHz or more in HSE06, and the mean is of the changes' sizes, in the principal value whose axis lies nearest to that of HSE06's largest.", "DD-PBE0": {"overlap_of_the_atoms'_spins": 0.95, "shells_with_the_same_sign_of_a": "7 of 7", "same_strongest_shell": true, "mean_change_in_the_largest_principal_value_percent": 12}, "r²SCAN": {"overlap_of_the_atoms'_spins": 0.96, "shells_with_the_same_sign_of_a": "7 of 7", "same_strongest_shell": true, "mean_change_in_the_largest_principal_value_percent": 8}, "PBEsol": {"overlap_of_the_atoms'_spins": 0.89, "shells_with_the_same_sign_of_a": "7 of 7", "same_strongest_shell": true, "mean_change_in_the_largest_principal_value_percent": 21}}, "host_crystal": {"space_group": "F-43m", "primitive_cell_Å": ["2.8340 -2.8341 0.0000", "-2.8340 0.0000 -2.8340", "2.8340 2.8341 0.0000"], "supercell_matrix": [[3, 6, 3], [3, 0, 3], [3, 0, -3]], "nearest_image_Å": 17}, "run_times": ["a rough start in PBEsol or PBEsol+U, an HSE06 relaxation, and the couplings in HSE06 and then in the three other methods, and in PBEsol on a mesh, in VASP (216 atoms): 12,741 s on 32 vCPUs (AMD EPYC)."]}